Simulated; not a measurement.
{"formula": "La2Ir2Zn", "space_group": "C2/c", "property": "Bader charges", "method": {"name": "r²SCAN, with Bader's analysis of the density", "program": "our DFT code", "known_error": "In our tests on over 100 crystals, our DFT code's and VASP's mean charges of an element differed by 0.01 e in the median, and by about 0.3 e at most, in perchlorates, where our DFT code's match a calculation with all the electrons."}, "notes": ["A Bader charge is not an oxidation state: in a salt it's usually smaller, and in an alloy it also counts how the atoms share the space.", "Our own script averages the atoms' charges, and gives any maximum of the density on a bond between two like atoms of a non-metal or metalloid to those atoms.", "Electrons between the atoms, as in an electride, count as an atom's unless the density has a maximum there.", "The values leave out spin–orbit coupling."], "structure": {"cell": {"a": 10.095, "b": 5.631, "c": 8.184, "beta": 107.34}, "sites": [["La", "8f", 0.1461, 0.1513, 0.1478], ["Ir", "8f", 0.1347, 0.3495, 0.5221], ["Zn", "4e", 0, 0.6202, 0.25]], "relaxed_in": "r²SCAN", "starting_structure": "a calculated one from the Open Quantum Materials Database"}, "values": {"mean_charges_e": {"La": 1.39, "Ir": -1.38, "Zn": -0.02}, "mean_basin_volumes_Å3": {"La": 21.7, "Ir": 25.2, "Zn": 17.3}}, "ground_state": {"method": "r²SCAN", "program": "our DFT code", "energy_above_hull_meV_per_atom": 0, "magnetic_order": "none"}, "run_times": {"this_property": ["Our DFT code, r²SCAN single point with Bader charges (10 atoms, 405 k-points): 17 s on 16 vCPUs (AMD EPYC)."]}}